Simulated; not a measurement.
{"formula": "Cu2GeSe2S", "space_group": "Cmc2_1", "property": "elastic stiffness", "method": {"name": "r²SCAN, from the stresses under strains of about 1% with the atoms relaxed, at 0 K", "program": "dft", "known_error": "In our tests of r²SCAN on semiconductors and insulators without moments, the bulk modulus was typically 6% from the measured one (167 crystals), and the shear modulus 4%, mostly too high (57). The strained cells have tetrahedra with Blöchl's correction."}, "notes": ["The constants are the independent ones, in Voigt's notation, with x along a and y in the plane of a and b.", "The first three moduli are a polycrystal's, as Hill's means of Reuss's and Voigt's bounds, and they give the sound speeds and the Debye temperature. The hydrostatic bulk modulus is a single crystal's, in the limit of zero pressure. The minimum conductivity is Cahill's estimate of what vibrations alone would carry in the same solid fully disordered, at high temperature, and isn't the crystal's.", "An elastically stable crystal can still have unstable vibrations.", "The remaining notes are on the crystal's structure and ground state.", "r²SCAN puts Cu's and Ag's filled d levels too high, so such a compound's gap is typically 0.6 to 1.1 eV too narrow, and can close."], "structure": {"cell": {"a": 11.579, "b": 6.66, "c": 6.35}, "sites": [["Cu", "8b", 0.1546, 0.1738, 0], ["Ge", "4a", 0, 0.334, 0.4905], ["Se", "8b", 0.1682, 0.169, 0.3766], ["S", "4a", 0, 0.3364, 0.8669]], "relaxed_in": "r²SCAN", "starting_structure": "a calculated one from the Alexandria database"}, "values": {"bulk_modulus_GPa": 71.0, "shear_modulus_GPa": 31.8, "young_modulus_GPa": 83.0, "poisson_ratio": 0.31, "elastically_stable": true, "elastic_constants_GPa": {"C11": 120, "C12": 53.5, "C13": 38.6, "C22": 119, "C23": 38.7, "C33": 139, "C44": 22.8, "C55": 27.8, "C66": 31.4}, "density_g_per_cm3": 5.29, "hydrostatic_bulk_modulus_GPa": 71.0, "bulk_modulus_bounds_GPa": [71.0, 71.0], "shear_modulus_bounds_GPa": [30.8, 32.9], "universal_anisotropy_index": 0.34, "bulk_over_shear_modulus": 2.23, "young_moduli_along_x_y_z_GPa": [92.6, 91.3, 121], "linear_compressibilities_along_x_y_z_per_TPa": [4.72, 4.81, 4.56], "longitudinal_sound_speed_km_per_s": 4.63, "transverse_sound_speed_km_per_s": 2.45, "mean_sound_speed_km_per_s": 2.74, "debye_temperature_K": 299, "minimum_lattice_thermal_conductivity_W_per_m_K": 0.71}, "ground_state": {"method": "r²SCAN", "program": "dft", "energy_above_hull_meV_per_atom": 34, "magnetic_order": "none"}, "run_times": {"this_property": ["r²SCAN relaxation in a fixed cell for the elastic constants, 6 runs (12 atoms, 1,100 k-points): from 62 s to 2.7 min (both of those: 5 steps) on 16 vCPUs, summing to 9.8 min."]}}